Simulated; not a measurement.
{"formula": "BaP2", "space_group": "C2/m", "property": "orbital make-up of the electronic states", "method": {"name": "r²SCAN+rVV10, with Löwdin's projections of the states", "program": "our DFT code", "known_error": "In our tests on 61 crystals, our DFT code and VASP agreed within 0.05 eV on a centre and 1 point on a share nine times in ten, but another choice of orbitals often changes a share by 10 to 60% of itself, and typically moves a centre by 0.1 eV, or by 0.3 for an early metal's d and 0.7 for a metal's p."}, "notes": ["Our DFT code projects the states on free atoms' orbitals, made orthogonal by Löwdin's method, and our own script averages over energy, so counts and shares are approximate.", "A shell's centre is the mean energy of the middle 80% of its filled states, over all its element's atoms, and its marks are the means around their 10% and 90% points. Its count includes its share of the bonds, so a formally empty shell has one too.", "Energies are from the valence-band top, and states are counted down to −17 eV. A shell may have gaps between its marks, so its centre is a mean and needn't be a level. Weight in a distant band can pull a mark far out, and the centre too.", "The shares of the highest filled and the lowest empty state are means over any states that are degenerate with them. Those within 0.3 eV can differ, since a flatter band nearby can outweigh that state.", "The rest of the states lies in shells that aren't named, such as most elements' outer s, or in no orbital, as between the atoms. Most metals' empty p shells aren't projected on, so their neighbours' counts and shares take in part of that weight.", "The empty d shell of Ba is projected on for the shares, and not for the counts.", "The d shell of Ba is wide enough to take in part of the neighbours' states, so its weight in the filled states can be too high.", "These states are calculated without spin–orbit coupling, which would split Ba 5p."], "caution": "The crystal's structure or ground state is in some doubt; see the notes after the results.", "values": {"filled_shells": {"Ba 5p": {"electrons_per_atom": 6.0, "centre_eV": -13.33, "lower_mark_eV": -13.8, "upper_mark_eV": -12.3}, "P 3p": {"electrons_per_atom": 4.0, "centre_eV": -2.93, "lower_mark_eV": -8.2, "upper_mark_eV": -0.7}}, "shares_within_0.3_eV_of_the_valence_band_top_percent": {"P 3p": 83, "Ba 5d": 11, "the rest": 6}, "shares_within_0.3_eV_of_the_conduction_band_bottom_percent": {"P 3p": 72, "Ba 5d": 16, "the rest": 12}, "shares_of_the_highest_filled_state_percent": {"P 3p": 86, "Ba 5d": 10, "the rest": 4}, "shares_of_the_lowest_empty_state_percent": {"P 3p": 66, "Ba 5d": 23, "the rest": 12}}, "structure": {"cell": {"a": 10.411, "b": 4.783, "c": 9.124, "beta": 122.73}, "sites": [["Ba", "4i", 0.2354, 0, 0.2567], ["P", "4i", 0.4243, 0, 0.6689], ["P", "4i", 0.434, 0, 0.059]], "relaxed_in": "r²SCAN+rVV10", "starting_structure": "a calculated one from the Alexandria database"}, "ground_state": {"method": "r²SCAN+rVV10", "program": "our DFT code", "energy_above_hull_meV_per_atom": 134, "magnetic_order": "none"}, "notes_on_the_results": {"notes": ["The highest energy at which Ba 5p holds most of the states is −12.50 eV, and the next band begins 0.55 eV above that.", "The remaining notes are on the crystal's structure and ground state.", "The crystal lies 134 meV per atom above another structure of this formula, one from the Materials Project in space group P2_1/c.", "In r²SCAN+rVV10, a gap as narrow as this crystal's is often half the real one, or less."]}, "run_times": {"this_property": ["Our DFT code, r²SCAN+rVV10 single point with density of states, 2 runs (6 atoms, 7×7×7 k-mesh, 13×13×13 k-mesh for the density of states): 13 to 33 s each on 16 vCPUs.", "Of these, the runs added for the analysis of the shells (methods run: r²SCAN+rVV10) used 8.8 vCPU-minutes.", "Of these, the runs added for the analysis of the band edges (methods run: r²SCAN+rVV10) used 3.5 vCPU-minutes.", "A calculation may also rest on runs that weren't added for it."]}}